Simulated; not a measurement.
{"formula": "Zn3Ta2O8", "space_group": "C2/c", "property": "Seebeck coefficient against doping and temperature", "of": {"carriers": "holes"}, "method": {"name": "Boltzmann equation at a constant relaxation time, on r²SCAN's bands with spin–orbit coupling", "program": "The DFT code and BoltzTraP2 26.3.1", "known_error": "In our only tests with gaps over 1 eV in r²SCAN, on three oxides and TiCoSb, whose gaps reach 2.2 eV, it fell short of all 14 measured coefficients, typically by a third. Our checks add no k-points between the lines that a note describes, so a value can occasionally be off by several times what they show, above all where many bands cross near an edge, as in a supercell."}, "notes": ["Each mass is that of one parabolic band with as many holes and the same conductivity or Seebeck coefficient.", "The values without an axis are for grains of all orientations side by side. In so low a symmetry the axes are the conductivity's principal ones, which are found anew at each doping and temperature.", "While one sign of carrier conducts, the coefficient depends on how the relaxation time changes with energy, and not on its length. The second set of values has scattering in proportion to the density of states, which in doped crystals missed measurements by more, nearly always falling short, and sometimes had the wrong sign.", "Doping only moves the Fermi level in the static crystal's bands, which is crude at 10²¹ per cm³. Phonon drag and polarons are left out, and whether the crystal can be so doped or so heated isn't calculated.", "The remaining notes are on the crystal's structure and ground state.", "In a wide-gap oxide of Ti, V, Nb, Ta, Mo or W, the gap in r²SCAN is typically 0 to 15% below the measured edge of absorption, by our tests."], "caution": "Some of these results are doubtful; see the notes after them.", "values": {"net_doping_per_cm3": [1e+18, 1e+19, 1e+20, 1e+21], "seebeck_coefficient_microvolt_per_K": {"300 K": [767, 569, 371, 177], "600 K": [824, 626, 427, 229], "900 K": [859, 661, 462, 264]}, "seebeck_coefficient_with_scattering_by_density_of_states_microvolt_per_K": {"300 K": [745, 547, 351, 167], "600 K": [810, 612, 414, 216], "900 K": [843, 644, 446, 248]}, "seebeck_coefficient_by_axis_microvolt_per_K": {"best conducting": {"300 K": [764, 566, 368, 176], "600 K": [817, 618, 420, 221], "900 K": [848, 649, 451, 252]}, "second": {"300 K": [765, 567, 368, 172], "600 K": [822, 623, 425, 227], "900 K": [859, 660, 462, 264]}, "third": {"300 K": [788, 590, 391, 194], "600 K": [856, 658, 460, 263], "900 K": [893, 694, 496, 298]}}, "conductivity_over_relaxation_time_1e18_per_ohm_m_s": {"300 K": [0.0053, 0.053, 0.52, 4.8], "600 K": [0.004, 0.04, 0.39, 3.7], "900 K": [0.0032, 0.032, 0.32, 3.0]}, "conductivity_over_relaxation_time_by_axis_1e18_per_ohm_m_s": {"best conducting": {"300 K": [0.0082, 0.082, 0.81, 7.4], "600 K": [0.006, 0.06, 0.59, 5.6], "900 K": [0.0046, 0.046, 0.46, 4.3]}, "second": {"300 K": [0.0057, 0.057, 0.57, 5.2], "600 K": [0.0042, 0.042, 0.42, 4.0], "900 K": [0.0034, 0.033, 0.33, 3.2]}, "third": {"300 K": [0.0018, 0.018, 0.18, 1.8], "600 K": [0.0017, 0.017, 0.17, 1.7], "900 K": [0.0016, 0.016, 0.16, 1.6]}}, "fermi_level_below_the_valence_band_top_eV": {"300 K": [-0.18, -0.12, -0.06, 0.01], "600 K": [-0.4, -0.28, -0.16, -0.03], "900 K": [-0.64, -0.46, -0.28, -0.1]}, "conductivity_mass_in_electron_masses": {"300 K": [5.3, 5.4, 5.4, 5.9], "600 K": [7.1, 7.1, 7.2, 7.5], "900 K": [8.9, 8.9, 8.9, 9.3]}, "seebeck_mass_in_electron_masses": {"300 K": [8.3, 8.3, 8.3, 7.8], "600 K": [6.5, 6.5, 6.4, 6.2], "900 K": [5.7, 5.7, 5.6, 5.5]}, "highest_power_factor_over_relaxation_time_1e10_W_per_m_K2_s": {"300 K": 15, "600 K": 20, "900 K": 21}, "doping_at_that_power_factor_per_cm3": {"300 K": 1e+21, "600 K": 1e+21, "900 K": 1e+21}, "seebeck_coefficient_at_that_power_factor_microvolt_per_K": {"300 K": 180, "600 K": 229, "900 K": 264}, "gap_of_these_bands_eV": 4.25}, "structure": {"cell": {"a": 8.866, "b": 8.41, "c": 9.504, "beta": 116.1}, "sites": [["Zn", "4e", 0, 0.2378, 0.25], ["Zn", "8f", 0.1579, 0.4778, 0.9954], ["Ta", "8f", 0.0813, 0.1424, 0.6272], ["O", "8f", 0.04, 0.1014, 0.1045], ["O", "8f", 0.0548, 0.3639, 0.5905], ["O", "8f", 0.15, 0.1345, 0.8552], ["O", "8f", 0.1968, 0.3767, 0.3547]], "relaxed_in": "r²SCAN", "starting_structure": "a calculated one from the Materials Project"}, "ground_state": {"method": "r²SCAN", "program": "dft", "energy_above_hull_meV_per_atom": 0, "magnetic_order": "none"}, "notes_on_the_results": {"notes": ["The holes are so heavy that they may hop rather than move in bands, which the calculation assumes.", "The bands have a gap of 4.25 eV, against a gap of 4.26 eV without spin–orbit coupling.", "Within 0.3 eV of their top, the valence bands have maxima at a point near k = (0.04, 0.35, −0.1) (2 valleys), at Γ (one valley, 0.01 eV lower), at the zone-boundary point k = (0, 0, 0.5) (one valley, 0.02 eV lower), at the zone-boundary point k = (0.5, 0.5, 0) (2 valleys, 0.09 eV lower) and further off at other points. Here k is in the reciprocal axes of the conventional cell. Valleys with a barrier of under 15 meV between them count as one. Where two bands cross, the interpolation can make the crossing look like a valley.", "The sums count the calculated bands' states within 1.2 eV of the band edges, with BoltzTraP2's limit on the Fermi function's argument (fd._FD_XMAX) set to 60. For the second set, our script finds the mean squared velocity at each energy in bins of 0.005 meV, on up to eight randomly shifted k-meshes.", "BoltzTraP2 interpolated the bands from 472 k-points that symmetry leaves distinct, and misses further points near the edges by about 2 meV. The crystal's lattice planes lie up to 8.5 Å apart, so each k-point near a band edge was put on a line of 16 across the zone, at right angles to those planes. As a check, the sums were repeated with lines of half as many, and with a Fourier series that is smoother from one line to the next, each time with other random shifts. That changes the given tables of Seebeck coefficients and conductivities by 4% or less, with a coefficient's size taken as at least 86 μV/K and at most 500.", "The highest power factor is sought among the dopings of 10¹⁷ to 10²¹ per cm³ that give the coefficient the carriers' own sign, and leave the Fermi level within 0.5 eV of the gap. At 600 and 900 K it is still rising at one of those limits."]}, "run_times": {"this_property": ["r²SCAN+SOC single point with band energies, 5 runs (26 atoms, 32 k-points): from 45 s (bands at 47 k-points) to 3.4 min (bands at 120 k-points) on 16 vCPUs, summing to 8.6 min.", "BoltzTraP2, band interpolation and Boltzmann transport, 3 runs (26 atoms, 26 bands): from 35 s (240 irreducible k-points) to 41 s (472 irreducible k-points) on 4 vCPUs (AMD EPYC), summing to 1.9 min.", "BoltzTraP2, band interpolation and search for valleys (26 atoms, 26 bands, 119 irreducible k-points): 3 s on 4 vCPUs (AMD EPYC).", "Together these used 2.4 vCPU-hours."]}}